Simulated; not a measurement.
{"formula": "FrHgF4", "space_group": "C2/c", "property": "relaxed structure and formation energy", "method": {"name": "r²SCAN", "program": "dft", "known_error": "On oxides and halides in our tests, it missed measured formation enthalpies by 0.07 eV per atom and volumes by 1% on average."}, "notes": ["The values with spin–orbit coupling rest on a further run, with no atom moved and the spins started along c. All the others leave it out.", "The hull is built from a list of measured and predicted phases of these elements, in the same method. Most of those were relaxed by a learned potential and then loosely by DFT, which in a few left the potential's cell as it was.", "A label such as F1 counts that element's sites, in the structure's order.", "The formation energy is relative to bcc Fr (a calculated form, as the solid has never been made), solid Hg and F₂ molecules.", "Our list of phases has no other structure of this formula, so none was compared.", "Nearly all the compounds of Fr from which the hull is built are copies of like elements' compounds, so a missing competing phase is likelier than usual.", "Francium has no stable isotope, so this crystal is radioactive.", "Its gap is called direct or indirect in the zone of the magnetic cell, which is twice as large as the crystal's primitive cell and folds its bands.", "r²SCAN can choose the wrong magnetic order, or give one to a crystal that really has none."], "caution": "Some of these results are doubtful; see the notes after them.", "structure": {"cell": {"a": 14.387, "b": 6.296, "c": 6.008, "beta": 113.63}, "sites": [["Fr", "4e", 0, 0.2278, 0.25], ["Hg", "4c", 0.25, 0.25, 0], ["F", "8f", 0.1032, 0.3416, 0.8135], ["F", "8f", 0.1963, -0.0405, 0.689]], "relaxed_in": "r²SCAN", "before_relaxation": {"source": "a guess, made by putting other elements into another crystal's structure, with its cell estimated from like compounds, by learned potentials and a fit to DFT's volumes", "space_group": "C2/c", "cell": {"a": 13.484, "b": 5.707, "c": 6.815, "beta": 107.17}, "sites": [["Fr", "4e", 0, 0.1982, 0.25], ["Hg", "4c", 0.25, 0.25, 0], ["F", "8f", 0.0935, 0.3257, 0.8957], ["F", "8f", 0.2062, 0.0312, 0.6564]]}}, "values": {"formation_energy_eV_per_atom": -1.906, "energy_above_hull_meV_per_atom": 0, "band_gap_eV": 0.85, "gap_is_direct": false, "least_direct_gap_eV": 0.86, "density_g_per_cm3": 6.66, "volume_Å3_per_atom": 20.77, "magnetic_order": "antiferromagnetic", "kind_of_order_is_decided_in_this_method": true, "net_moment_μB_per_formula_unit": 0.0, "formation_energy_with_spin_orbit_eV_per_atom": -1.915, "band_gap_with_spin_orbit_eV": 0.81, "dimensions_of_bonding": 3, "is_polar": false, "nearest_neighbours_Å": {"Hg–F": 2.04, "Fr–F": 3.04}, "neighbours": {"Fr": "12 F at 3.04 to 3.84 Å [4 more F at 4.56 to 4.67 Å]", "Hg": "6 F (2 at 2.04, 2 at 2.08 and 2 at 2.51 Å) [HgF₄ square]", "F1": "1 Hg at 2.04 Å and 4 Fr at 3.04 to 3.84 Å", "F2": "2 Hg at 2.08 and 2.51 Å (143° apart) and 2 Fr at 3.21 and 3.44 Å"}, "lowest_mixture_of_other_formulas": [{"formula": "Fr2HgF6", "space_group": "Fm-3m", "share_of_atoms": 0.75, "formation_energy_eV_per_atom": -1.982, "structure_is_by_analogy": true}, {"formula": "HgF2", "space_group": "Fm-3m", "share_of_atoms": 0.25, "formation_energy_eV_per_atom": -1.614, "structure_is_from": "the Materials Project"}], "energy_above_that_mixture_meV_per_atom": -16}, "notes_on_the_results": {"notes": ["DFT reaches this structure both by itself and after a learned potential has taken the relaxation's first steps. No distortion of lower symmetry was looked for, except any that an order of spins or orbitals brings, so the crystal may be unstable against one.", "The crystal's relaxation moved far from the starting structure.", "Through its 6 F, Hg shares corners with 4 Hg (Hg–F–Hg 143°). That count leaves out Fr.", "At its size, the gap in r²SCAN is typically 20 to 40% too narrow, by our tests, and can be under half the real one."]}, "run_times": {"relaxation_and_ground_state": ["The learned potential PET-MAD, first guess at the structure, which DFT may not use (12 atoms): 18 s on 4 vCPUs (Intel Xeon).", "r²SCAN single point, 9 runs (12 atoms): from 19 s (48 k-points, light settings) to 65 s (75 k-points, spin-polarised, light settings) on 4 vCPUs (Intel Xeon), summing to 6.8 min.", "r²SCAN single point, 18 runs (spin-polarised): from 10 s (24 atoms, 24 k-points, light settings) to 85 s (12 atoms, 192 k-points) on 16 vCPUs, summing to 6.9 min.", "r²SCAN relaxation, 6 runs (spin-polarised): from 20 s (12 atoms, 48 k-points, 2 steps) to 4.4 min (24 atoms, 50 k-points, 25 steps) on 16 vCPUs, summing to 13 min.", "r²SCAN single point with band energies, 3 runs (24 atoms, spin-polarised): from 25 s (24 k-points, bands at 14 k-points) to 1.8 min (72 k-points, bands at 56 k-points) on 16 vCPUs, summing to 3.2 min.", "r²SCAN+SOC single point with band energies (24 atoms, 24 k-points, bands at 14 k-points): 3.1 min on 16 vCPUs (AMD EPYC).", "Together these used 7.4 vCPU-hours."]}}